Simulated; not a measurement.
{"formula": "C8H16CaO9P2", "space_group": "C2/c", "property": "band gap", "method": {"name": "HSE06, without phonons or spin–orbit coupling, but for the values that name the coupling", "program": "dft", "known_error": "In our tests on crystals other than halides to which it gave 4 to 6 eV, HSE06 missed 14 measured band gaps by 0.4 eV on average, nearly always too narrow, and 28 edges of absorption by as much, either way."}, "notes": ["Coordinates of k are in the reciprocal axes of the conventional cell."], "structure": {"cell": {"a": 22.361, "b": 7.03, "c": 9.056, "beta": 104.18}, "sites": [["Ca", "4e", 0, 0.2193, 0.25], ["H", "8f", 0.0118, 0.2065, 0.6765], ["H", "8f", 0.0716, 0.0248, 0.576], ["H", "8f", 0.0882, 0.1902, 0.0616], ["H", "8f", 0.0875, 0.4494, 0.8701], ["H", "8f", 0.1601, 0.2165, 0.7618], ["H", "8f", 0.182, -0.0002, 0.5611], ["H", "8f", 0.1883, 0.4523, 0.7767], ["H", "8f", 0.2516, 0.073, 0.8942], ["C", "8f", 0.1684, 0.3401, 0.6959], ["C", "8f", 0.2106, 0.2918, 0.5956], ["C", "8f", 0.2116, 0.1102, 0.5339], ["C", "8f", 0.2494, 0.4306, 0.56], ["P", "8f", 0.093, 0.4216, 0.5938], ["O", "4e", 0, 0.8763, 0.25], ["O", "8f", 0.0574, 0.2596, 0.5021], ["O", "8f", 0.0619, 0.4925, 0.2099], ["O", "8f", 0.0767, 0.0972, 0.1293], ["O", "8f", 0.1038, 0.4152, 0.9834]], "relaxed_in": "r²SCAN+rVV10", "starting_structure": "a measured one from the Crystallography Open Database"}, "values": {"band_gap_eV": 5.16, "gap_type": "direct", "valence_top_at": "Γ", "conduction_bottom_at": "Γ", "least_direct_gap_eV": 5.16, "band_gap_with_spin_orbit_eV": 5.16}, "ground_state": {"method": "r²SCAN+rVV10", "program": "dft", "energy_above_hull_meV_per_atom": 79, "band_gap_eV": 4.37, "magnetic_order": "none"}, "notes_on_the_results": {"notes": ["The conduction bands are as low at the zone-boundary point k = (1, 0, 0), to within 0.01 eV.", "Spin–orbit coupling doesn't change the gap in r²SCAN on this structure, and so is taken not to change HSE06's."]}, "run_times": {"this_property": ["HSE06 single point with band energies (72 atoms, 9 k-points, bands at 5 k-points): 45 s on 16 vCPUs (AMD EPYC).", "r²SCAN single point, 2 runs (72 atoms): 10 s (16 k-points) and 22 s (72 k-points) on 16 vCPUs (AMD EPYC).", "r²SCAN single point with band energies, 2 runs (72 atoms, 16 k-points): 13 s (bands at 11 k-points) and 27 s (bands at 51 k-points) on 16 vCPUs (AMD EPYC).", "r²SCAN+SOC single point with band energies (72 atoms, 16 k-points, with a search for the band edges over many further k-points): 36 s on 16 vCPUs (AMD EPYC).", "Together these used 41 vCPU-minutes.", "Of these, the runs added for a study of the band edges with spin–orbit coupling (methods run: r²SCAN, r²SCAN+SOC) used 29 vCPU-minutes.", "A calculation may also rest on runs that weren't added for it."]}}